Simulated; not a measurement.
{"formula": "Cs2TlAl3F12", "space_group": "R-3m", "property": "relaxed structure and formation energy", "method": {"name": "r²SCAN", "program": "our DFT code", "known_error": "On oxides and halides in our tests, it missed measured formation enthalpies by 0.07 eV per atom and volumes by 1% on average. Its competing phases and elements may have used any of our builds. Put on one zero, their energies agreed within 0.13 meV per atom in nine of ten, but about one magnetic run in fifty ended in another state."}, "notes": ["A learned potential took the relaxation's first steps, and DFT finished it. No distortion of lower symmetry was looked for, except any that an order of spins or orbitals brings, so the crystal may be unstable against one.", "The values with spin–orbit coupling rest on a further run, with no atom moved. All the others leave it out. In our tests on six compounds, our DFT code and VASP differed by 0.01 eV per atom on average in the coupling's effect on the formation energy.", "The hull is built from a list of measured and predicted phases of these elements, in the same method. Most of those were relaxed by a learned potential and then loosely by DFT, which in a few left the potential's cell as it was.", "Without spin–orbit coupling, which lowers free atoms of Tl, Pb, Bi and Po, the cohesive energy is too high.", "A label such as F1 counts that element's sites, in the structure's order.", "The formation energy is relative to bcc Cs, hcp Tl, fcc Al and F₂ molecules.", "Our list of phases has no other structure of this formula, so none was compared.", "Without spin–orbit coupling, the gap in r²SCAN of a halide of Tl or Pb is typically about 10% too narrow.", "With spin–orbit coupling a gap in r²SCAN is usually too narrow, so it needn't be nearer the real one than the gap without."], "structure": {"cell": {"a": 7.063, "c": 19.203}, "sites": [["Cs", "6c", 0, 0, 0.3826], ["Tl", "3a", 0, 0, 0], ["Al", "9d", 0.5, 0, 0.5], ["F", "18h", 0.1247, 0.8753, 0.1568], ["F", "18h", 0.1471, 0.8529, 0.7428]], "relaxed_in": "r²SCAN", "before_relaxation": {"source": "a calculated one from the Alexandria database", "space_group": "R-3m", "cell": {"a": 7.187, "c": 19.533}, "sites": [["Cs", "6c", 0, 0, 0.3804], ["Tl", "3a", 0, 0, 0], ["Al", "9d", 0.5, 0, 0.5], ["F", "18h", 0.1245, 0.8755, 0.158], ["F", "18h", 0.1494, 0.8506, 0.7431]]}}, "values": {"formation_energy_eV_per_atom": -3.524, "energy_above_hull_meV_per_atom": 0, "cohesive_energy_eV_per_atom": 4.9, "band_gap_eV": 6.22, "gap_is_direct": false, "least_direct_gap_eV": 6.26, "density_g_per_cm3": 4.68, "volume_Å3_per_atom": 15.36, "magnetic_order": "none", "formation_energy_with_spin_orbit_eV_per_atom": -3.514, "band_gap_with_spin_orbit_eV": 5.61, "least_direct_gap_with_spin_orbit_eV": 5.69, "dimensions_of_bonding": 3, "is_polar": false, "nearest_neighbours_Å": {"Al–F": 1.75, "Tl–F": 2.71, "Cs–F": 3.01}, "neighbours": {"Cs": "15 F at 3.01 to 3.58 Å", "Tl": "6 F at 2.71 Å [TlF₆ octahedron, angles 86 to 94°]", "Al": "6 F (2 at 1.75 and 4 at 1.85 Å) [AlF₆ octahedron]", "F1": "2 Al at 1.85 Å (146° apart) and 2 Cs at 3.28 and 3.53 Å", "F2": "1 Al at 1.75 Å, 1 Tl at 2.71 Å and 3 Cs (1 at 3.01 and 2 at 3.58 Å)"}, "shortest_distances_of_other_pairs_Å": {"Al–Al": 3.53, "Tl–Al": 3.79}, "lowest_mixture_of_other_formulas": [{"formula": "CsAlF4", "space_group": "P-62m", "share_of_atoms": 0.667, "formation_energy_eV_per_atom": -3.653, "structure_is_from": "the Materials Project"}, {"formula": "TlAlF4", "space_group": "C2/c", "share_of_atoms": 0.333, "formation_energy_eV_per_atom": -3.263, "structure_is_from": "the Materials Project"}], "energy_above_that_mixture_meV_per_atom": -1}, "notes_on_the_results": {"notes": ["Through its 6 F, Tl shares corners with 6 Al. Through its 6 F, Al shares corners with 2 Tl and 4 Al (Al–F–Al 146°). That count leaves out Cs.", "No moments survive from a start with parallel spins.", "The band gap is indirect, from a point near k = (0.28, 0.39, 0.56) to the zone-boundary point k = (0.5, 0, 0.5). The least direct gap lies at the zone-boundary point k = (0.5, 0, 0.5). Here k is in the reciprocal axes of the conventional cell."]}, "run_times": {"relaxation_and_ground_state": ["The learned potential PET-MAD, first guess at the structure, which DFT may not use (18 atoms): 9 s on 4 vCPUs (Intel Xeon).", "Our DFT code, r²SCAN single point, 3 runs (18 atoms): from 6 s (25 k-points) to 14 s (162 k-points) on 4 vCPUs (Intel Xeon), summing to 34 s.", "Our DFT code, r²SCAN relaxation (18 atoms, 50 k-points, 5 steps): 13 s on 4 vCPUs (Intel Xeon).", "Our DFT code, r²SCAN single point with band energies, 2 runs (18 atoms, 50 k-points): 5 s (bands at 14 k-points) and 6 s (bands at 34 k-points) on 4 vCPUs (AMD EPYC).", "Our DFT code, r²SCAN+SOC single point with band energies, 2 runs (18 atoms, 25 k-points): 5 s (with a search for the band edges over many further k-points) and 9 s (bands at 11 k-points) on 16 vCPUs.", "Together these used 8.2 vCPU-minutes."]}}